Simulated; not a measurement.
{"formula": "CsGeAsCl6", "space_group": "P312", "property": "spin–orbit splittings at the band edges", "method": {"name": "r²SCAN with spin–orbit coupling", "program": "dft", "known_error": "In our tests on 11 semiconductors with no atom heavier than tellurium, r²SCAN's split-off energies were typically 5% under the measured ones (in Carrier and Wei, arXiv:cond-mat/0403409), while its gaps are usually too narrow, and its spin splittings have had only one test against measurement (Sakano et al., arXiv:1205.3005)."}, "notes": ["The bands, and so the gap, were made self-consistent with spin–orbit coupling, with no atom moved.", "Coordinates of k are in the reciprocal axes of the conventional cell.", "The remaining notes are on the crystal's structure and ground state.", "The gap of a halide in r²SCAN+rVV10 is typically 25 to 35% too narrow, by our tests."], "caution": "Some of these results are doubtful; see the notes after them.", "structure": {"cell": {"a": 6.649, "c": 7.763}, "sites": [["Cs", "1a", 0, 0, 0], ["Ge", "1d", "1/3", "2/3", 0.5], ["As", "1f", "2/3", "1/3", 0.5], ["Cl", "6l", 0.3748, 0.018, 0.6906]], "relaxed_in": "r²SCAN+rVV10", "starting_structure": "a guess, made by putting other elements into a known structure and scaling its cell"}, "values": {"r²SCAN_gap_without_the_coupling_eV": 3.23, "r²SCAN_gap_with_the_coupling_eV": 3.18, "valence_top_at": "near k = (0.21, 0.17, 0.5)", "conduction_bottom_at": "near k = (0.02, 0, 0.5)", "valence_spin_splitting_meV": 8, "conduction_spin_splitting_meV": 7, "conduction_spin_splitting_coefficient_α_eV_Å": 0.14}, "ground_state": {"method": "r²SCAN+rVV10", "program": "dft", "energy_above_hull_meV_per_atom": 156, "magnetic_order": "none"}, "notes_on_the_results": {"notes": ["Without the coupling, the conduction edge at A has three levels within 373 meV. With it, the second pair of levels there lies 357 meV higher than the first, and the third 494 meV higher. The closest fit to one threefold level has a split-off energy of 244 meV. That doesn't count as a value, since levels so far apart may be unrelated, and fit by chance.", "Without the coupling, the valence edge isn't a threefold level that lies clear of the other bands, so it gets no split-off energy.", "Spins at the valence edge: the band's two branches lie 7.8 meV apart. The edge is a valley away from the k-points at which time reversal makes them meet, so it has no linear coefficient.", "Spins at the conduction edge: the band's two branches lie 6.6 meV apart. The edge lies 0.023 Å⁻¹ from A, where time reversal makes them meet, and under 1 meV lower than the band there. Near A they part by 2αk, with a linear coefficient α of 0.14 eV Å across [0 0 1] and next to nothing along it. The spins point towards the point or away from it, in a radial pattern. Their component along any one axis makes up at most 50% of their squared length, with each direction of k weighted by its splitting squared. Rashba's pattern makes up 0% of the spins' squared length, with the same weights."]}, "run_times": {"this_property": ["r²SCAN single point, 2 runs (9 atoms): 11 s (48 k-points) and 20 s (150 k-points) on 4 vCPUs (Intel Xeon).", "r²SCAN single point with band energies, 2 runs (9 atoms, 48 k-points): 8 s (bands at 14 k-points) and 22 s (bands at 34 k-points) on 4 vCPUs.", "r²SCAN+SOC single point with band energies (9 atoms, 48 k-points, with a search for the band edges over many further k-points): 20 s on 16 vCPUs (Intel Xeon).", "Together these used 9.4 vCPU-minutes."]}}